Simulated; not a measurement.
{"formula": "Mn3Cr3Sn2O16", "space_group": "Cm", "property": "band gap and magnetic moments under pressure", "method": {"name": "r²SCAN+U (U = 1.7 eV on Mn and 1 eV on Cr), from cells of slightly less and more volume with the shape and atoms relaxed, at 0 K", "program": "dft", "known_error": "In our tests of r²SCAN on nine mostly stiff crystals without moments, the gap's dE/d ln V was on average 1.0 eV from the measured one and its dE/dP 7 meV per GPa, though a soft crystal's error per GPa can be many times that, and those tests say nothing of a magnet's slopes."}, "notes": ["The slopes leave out spin–orbit coupling, which can change them.", "The remaining notes are on the crystal's structure and ground state.", "In our tests on oxides, the gap in r²SCAN with a U missed measured ones by 0.5 eV on average, and was about as often too wide as too narrow.", "r²SCAN+U can choose the wrong magnetic order, or give one to a crystal that really has none."], "caution": "Some of these results are doubtful; see the notes after them.", "values": {"gap_slope_with_pressure_meV_per_GPa": -3.8, "gap_slope_with_log_volume_eV": 0.54, "least_direct_gap_slope_with_log_volume_eV": 0.54, "log_moment_slope_with_log_volume": 0.53, "hydrostatic_bulk_modulus_GPa": 140}, "structure": {"cell": {"a": 9.97, "b": 5.731, "c": 9.358, "beta": 90.04}, "sites": [["Mn", "2a", 0, 0, 0], ["Mn", "4b", 0.0874, 0.2524, 0.4991], ["Cr", "2a", 0.3371, 0, 0.4922], ["Cr", "4b", 0.2513, 0.2499, 0.9949], ["Sn", "2a", 0.5048, 0, 0.7735], ["Sn", "2a", 0.8427, 0, 0.2755], ["O", "2a", 0.0142, 0, 0.3901], ["O", "2a", 0.1659, 0, 0.0985], ["O", "2a", 0.1691, 0, 0.5979], ["O", "2a", 0.3372, 0, 0.898], ["O", "2a", 0.5104, 0, 0.3921], ["O", "2a", 0.6546, 0, 0.6146], ["O", "2a", 0.695, 0, 0.1126], ["O", "2a", 0.8412, 0, 0.8904], ["O", "4b", 0.0919, 0.2437, 0.892], ["O", "4b", 0.2557, 0.2422, 0.3938], ["O", "4b", 0.4121, 0.2774, 0.1145], ["O", "4b", 0.432, 0.2219, 0.6127]], "relaxed_in": "r²SCAN+U (U = 1.7 eV on Mn and 1 eV on Cr)", "starting_structure": "a calculated one from the Alexandria database"}, "ground_state": {"method": "r²SCAN+U", "program": "dft", "energy_above_hull_meV_per_atom": 118, "band_gap_eV": 0.51, "band_gap_with_spin_orbit_eV": 0.51, "magnetic_order": "ferromagnetic", "kind_of_order_is_decided_in_this_method": false}, "notes_on_the_results": {"notes": ["With 2% less and more volume (steps of 0.02 in ln V), and the shape and atoms relaxed, in the same magnetic order, the pressure changes by +2.91 and −2.69 GPa, which is a bulk modulus of 140 GPa. Each 1% of volume changes a by 0.27%, b by 0.27% and c by 0.46%, and the angles too.", "The r²SCAN+U gap changes by −11 meV when squeezed and by +10 meV when stretched, so dE/d ln V is 0.54 eV and dE/dP is −3.8 meV per GPa.", "The gap stays direct, so the least direct gap has nearly the same slope.", "The integral of the spin density's size, which is 0.71 μB per atom, changes by −1.02% when squeezed and by +1.10% when stretched, so d ln m/d ln V is 0.53. The net moment doesn't change.", "A slope of under 1 eV in the volume is within the method's error, so even its sign is unsure.", "The remaining notes are on the crystal's structure and ground state.", "The magnetic order is undecided, since the lowest states are too close to rank with confidence."]}, "run_times": {"this_property": ["r²SCAN+U relaxation in a fixed cell, 7 runs (24 atoms, 160 k-points, spin-polarised): from 57 s (2 steps) to 3.4 min (6 steps) on 16 vCPUs (AMD EPYC), summing to 14 min.", "r²SCAN+U single point with band energies, 3 runs (24 atoms, 160 k-points, spin-polarised): from 39 s (bands at 58 k-points) to 47 s (bands at 70 k-points) on 16 vCPUs (AMD EPYC), summing to 2.1 min.", "Together these used 4.2 vCPU-hours."]}}